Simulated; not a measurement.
{"material": "amorphous Hf₄₈La₃₈Al₁₄ oxide", "family": "amorphous high-κ oxides", "design": {"base": "Hf", "second": "Al", "second_percent": 14, "third": "La", "third_percent": 38, "fourth": null, "fourth_percent": 0, "nitrogen": 0}, "nominal_atomic_percent": {"Al": 5.11, "Hf": 17.52, "La": 13.87, "O": 63.5}, "method": "One cell of this glass, which learned potentials quenched from the melt and DFT then relaxed. One cell's values scatter about the glass's. Springs kept the hot anions from pairing. So fast a quench leaves more disorder than a real glass has, and the composition may really crystallise or unmix. VASP then calculated the cells in r²SCAN+rVV10 at one k-point, without spin. A cell counts as relaxed if no force is over 0.15 eV/Å. A learned potential proposes how the ions follow a strain or a field, and directions in which it slides are pinned. That can leave one cell's modulus a fifth too high. The moduli are Voigt's averages, an upper bound. Neighbours are counted within 1.32 times the cation's usual distance to its three nearest anions, and their means are over the cations. The mean bond length averages each kind of bond's median. The formation energy is from the elements' crystals and molecules, whose runs had their own cutoff and k-meshes, with no correction. The electrons' responses are plain r²SCAN's. The spectrum is of independent electrons on a finer mesh, with the empty bands raised by HSE06's shift. Tauc's line is fitted where α is 30,000 to 200,000 per cm, and no gap is given where it ends well below the cells' lowest transitions. The index is at 633 nm, from ε∞ in a finite field, with that spectrum's dispersion.", "check_against_measurements": {"summary": "Against measurements on dense films and bulk glasses of oxides and oxynitrides, this method's mean error, and its root-mean-square error in a change, were: density 1% low and 5% (45 cases); Young's modulus 18% low and 21% (29 cases); index 1% high and 3% (34 cases); dielectric constant κ 3% low and 37% (76 cases); Tauc gap 13% low and 23% (31 cases, and 1 with no value). Over amorphous materials of all sorts, they were 1% high and 2% for 50 bond lengths, and 1% high and 13% for 53 coordination numbers. No formation energy or thermal conductivity was compared.", "properties": {"density": {"bar": "met", "least_change_taken_as_resolved": "12%"}, "Young's modulus": {"bar": "missed, with an error in a change of 21% (23% among films), against a bar of 11% and 64% for predicting no change", "least_change_taken_as_resolved": "26%"}, "refractive index": {"bar": "missed, with an error in a change of 4.1% among films, against a bar of 3.5% and 19% for predicting no change", "least_change_taken_as_resolved": "7%"}, "dielectric constant κ": {"bar": "missed, with an error in a change of 37% (45% among films), against a bar of 15% and 90% for predicting no change", "least_change_taken_as_resolved": "57%"}, "Tauc gap": {"bar": "missed, with an error in a change of 23%, against a bar of 9% and 39% for predicting no change", "least_change_taken_as_resolved": "26%"}, "mean bond length": {"bar": "missed, with an error in a change of 2.7% among films, against a bar of 2% and 22% for predicting no change", "least_change_taken_as_resolved": "4%"}, "mean coordination number": {"bar": "missed, with an error in a change of 13% (15% among films), against a bar of 10% and 69% for predicting no change", "least_change_taken_as_resolved": "17%"}}}, "known_limit": "In the comparison with measurements, five of nine films with much La or Zr had a calculated κ of 1.6 to 1.8 times the measured one, though two of LaLuO₃ had a third too little. So a rise in κ that comes from adding either may not be real.", "atoms_in_the_cell": {"Al": 5, "Hf": 17, "La": 13, "O": 61}, "density_g_per_cm3": 7.405, "youngs_modulus_gpa": 102.146, "mean_coordination": 6.171, "mean_bond_length_angstrom": 2.212, "formation_energy_ev_per_atom": -3.689, "static_dielectric_constant": 18.78, "refractive_index": 2.018, "tauc_gap_ev": 5.442, "bulk_modulus_gpa": 101.357, "shear_modulus_gpa": 38.342, "electronic_dielectric_constant": 3.962, "hse06_gap_between_levels_at_gamma_ev": 5.31, "failures": [], "structure_from_the_learned_potential": {"cubic_cell_side_angstrom": 11.068, "positions_angstrom": {"Al": [[2.133, 1.84, 4.853], [4.643, 3.554, 10.336], [4.283, 3.505, 6.792], [3.898, 6.625, 5.604], [7.399, 4.614, 10.875]], "Hf": [[1.27, 5.339, 7.152], [2.635, 5.395, 0.387], [10.66, 1.249, 2.612], [7.632, 1.893, 5.092], [7.683, 9.938, 8.033], [2.385, 2.228, 8.916], [10.428, 3.686, 5.314], [2.531, 2.402, 1.376], [8.426, 3.993, 2.9], [4.296, 7.84, 3.138], [6.847, 5.511, 5.546], [11.045, 7.377, 10.922], [1.867, 9.624, 4.409], [2.741, 8.698, 0.708], [7.067, 8.852, 4.953], [10.221, 9.072, 2.467], [1.284, 5.82, 3.192]], "La": [[6.056, 0.355, 2.355], [5.213, 6.668, 8.641], [8.891, 6.13, 8.393], [7.06, 8.165, 0.493], [10.511, 3.853, 0.035], [10.578, 0.456, 6.947], [2.019, 8.665, 8.24], [7.222, 2.64, 8.407], [4.687, 3.857, 3.361], [4.675, 10.843, 9.906], [10.245, 7.92, 5.646], [10.861, 10.844, 10.517], [4.813, 0.236, 6.315]], "O": [[2.457, 10.184, 10.508], [8.625, 4.064, 9.696], [0.722, 1.542, 0.855], [3.063, 9.416, 2.67], [9.162, 11.039, 8.845], [0.136, 10.504, 3.664], [2.974, 6.623, 7.142], [3.397, 5.97, 4.025], [0.002, 8.806, 9.483], [2.092, 7.217, 10.446], [0.602, 1.418, 8.914], [1.474, 1.885, 3.224], [8.784, 1.877, 6.731], [7.563, 8.316, 9.11], [6.399, 10.418, 0.377], [0.528, 5.837, 1.198], [6.139, 9.37, 6.645], [5.588, 7.206, 4.973], [9.661, 10.817, 1.615], [3.318, 8.33, 5.023], [6.962, 2.477, 3.204], [8.325, 4.064, 5.128], [4.703, 8.077, 1.05], [2.755, 0.196, 5.049], [10.608, 5.827, 9.812], [8.325, 5.001, 1.222], [6.329, 3.248, 10.684], [8.762, 8.625, 3.751], [6.789, 6.142, 10.312], [4.76, 3.085, 8.489], [2.101, 4.182, 2.296], [0.753, 8.91, 1.15], [1.775, 3.721, 10.608], [8.816, 9.687, 6.37], [4.115, 4.022, 1.005], [5.955, 9.079, 3.228], [4.286, 8.714, 8.959], [10.438, 4.511, 7.134], [6.649, 5.108, 3.508], [8.017, 7.082, 5.926], [0.871, 9.52, 6.222], [2.502, 3.753, 7.59], [0.706, 2.227, 5.82], [1.074, 5.108, 5.216], [2.723, 6.851, 1.933], [4.0, 5.237, 9.936], [3.248, 0.661, 8.021], [6.311, 0.367, 8.291], [7.051, 5.04, 7.531], [9.439, 2.63, 1.709], [5.996, 2.488, 6.148], [4.112, 1.639, 2.366], [3.608, 1.953, 10.58], [9.582, 2.032, 4.199], [0.564, 7.79, 3.695], [3.561, 2.746, 5.31], [9.397, 8.015, 0.879], [0.287, 7.037, 7.448], [6.886, 0.059, 4.703], [4.834, 5.076, 6.12], [10.326, 4.746, 3.529]]}}, "structure_relaxed_by_dft": {"cubic_cell_side_angstrom": 11.01, "positions_angstrom": {"Al": [[2.102, 1.833, 4.854], [4.64, 3.483, 10.306], [3.99, 3.636, 6.869], [3.76, 6.579, 5.655], [7.388, 4.598, 10.818]], "Hf": [[1.025, 5.426, 7.459], [2.688, 5.346, 0.455], [10.593, 1.217, 2.566], [7.656, 1.859, 4.989], [7.622, 9.911, 7.955], [2.356, 2.204, 8.929], [10.387, 3.726, 5.33], [2.528, 2.354, 1.41], [8.414, 3.984, 2.865], [4.264, 7.704, 3.165], [6.775, 5.486, 5.532], [0.12, 7.253, 10.773], [1.874, 9.602, 4.325], [2.804, 8.634, 0.695], [7.011, 8.814, 4.925], [10.172, 8.948, 2.358], [1.254, 5.732, 3.255]], "La": [[5.982, 0.291, 2.363], [5.146, 6.662, 8.633], [8.801, 6.221, 8.4], [7.031, 8.04, 0.599], [10.538, 3.744, 10.962], [10.543, 0.46, 6.944], [2.051, 8.746, 8.116], [7.229, 2.719, 8.261], [4.683, 3.789, 3.397], [4.697, 10.828, 9.839], [10.184, 7.877, 5.507], [10.816, 10.745, 10.464], [4.794, 0.413, 6.292]], "O": [[2.477, 10.183, 10.518], [8.651, 4.147, 9.645], [0.729, 1.501, 0.851], [3.124, 9.362, 2.638], [9.113, 10.974, 8.794], [0.143, 10.406, 3.542], [2.848, 6.62, 7.214], [3.332, 5.853, 4.085], [0.08, 8.735, 9.395], [2.202, 7.159, 10.392], [0.514, 1.53, 8.958], [1.444, 1.87, 3.229], [8.801, 1.914, 6.645], [7.501, 8.288, 9.037], [6.308, 10.254, 0.406], [0.559, 5.709, 1.102], [6.051, 9.394, 6.594], [5.491, 7.163, 5.013], [9.595, 10.721, 1.541], [3.205, 8.234, 5.011], [6.956, 2.452, 3.125], [8.289, 4.081, 5.054], [4.702, 7.805, 1.077], [2.786, 0.21, 4.991], [0.026, 5.683, 9.432], [8.268, 5.044, 1.226], [6.349, 3.221, 10.544], [8.666, 8.568, 3.612], [6.78, 6.119, 10.243], [4.63, 2.977, 8.409], [2.144, 4.138, 2.327], [0.795, 8.779, 1.073], [1.862, 3.625, 10.619], [8.742, 9.662, 6.288], [4.169, 3.957, 1.042], [5.927, 8.946, 3.182], [4.273, 8.706, 8.993], [10.199, 4.568, 7.122], [6.58, 5.112, 3.492], [7.957, 7.056, 5.879], [0.855, 9.55, 6.117], [2.33, 3.792, 7.648], [0.693, 2.228, 5.825], [0.95, 5.199, 5.336], [2.671, 6.794, 1.991], [4.017, 5.144, 9.897], [3.098, 0.571, 7.985], [6.313, 0.456, 8.227], [7.026, 5.068, 7.516], [9.402, 2.628, 1.635], [6.074, 2.51, 6.014], [4.091, 1.603, 2.447], [3.643, 1.893, 10.568], [9.57, 2.064, 4.124], [0.536, 7.727, 3.583], [3.507, 2.744, 5.394], [9.425, 7.876, 0.728], [0.151, 7.184, 7.349], [6.859, 0.033, 4.635], [4.747, 5.105, 6.236], [10.318, 4.721, 3.473]]}}, "run_times": ["melt and quench on the learned potential PET-MAD-S 1.6 (with VASP's single points, to correct its pressure), 6 runs (96 to 104 atoms): 7,357 to 9,866 s each on 4 vCPUs (AMD EPYC).", "r²SCAN+rVV10 relaxation in VASP, 6 runs (96 to 104 atoms): 677 to 2,571 s each on 16 vCPUs (AMD EPYC).", "r²SCAN response to a field in VASP, 4 runs (96 to 104 atoms): 1,416 to 2,311 s each on 16 vCPUs (Intel Xeon).", "r²SCAN+rVV10 force constants in VASP, 4 runs (96 to 104 atoms): 834 to 2,279 s each on 16 vCPUs (AMD EPYC).", "r²SCAN+rVV10 elastic constants in VASP, 6 runs (96 to 104 atoms): 1,589 to 4,162 s each on 16 vCPUs (AMD EPYC, Intel Xeon).", "HSE06 levels in VASP, 4 runs (96 to 104 atoms): 322 to 426 s each on 16 vCPUs (AMD EPYC, Intel Xeon).", "r²SCAN optical spectrum in VASP, 4 runs (96 to 104 atoms): 1,140 to 1,863 s each on 16 vCPUs (AMD EPYC)."]}